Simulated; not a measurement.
{"formula": "SrIr2Ga9", "space_group": "P6/mmm", "property": "optical response and colour of a metal", "method": {"name": "r²SCAN", "program": "dft", "known_error": "In our tests on 21 metals, its reflectance near 633 nm missed the measured one by 4 percentage points in the median, but by 19 to 28 in copper, TiN and AuAl₂, and in an earlier test by 38 in VN."}, "notes": ["The spectrum is that of independent particles, without local fields or spin–orbit coupling. The free electrons' damping isn't calculated, but taken as 0.1 eV. The transitions between bands are smeared by 0.1 eV, and their lifetimes, which would smooth peaks and dips, are left out.", "A reflectance is a flat surface's at normal incidence, and the colour is that of its mirror reflection in daylight. They and ε are means over polarisations. The film is free-standing and has that mean ε, and the sunlight is AM1.5G. The sphere is far smaller than the wavelength, and a value for a range is a mean over photon energy.", "The lowest plasmon is taken as the first energy at which ε₁ rises through zero with an ε₂ under 2, or under 5 if that zero is sharp. The strongest peak of energy loss can lie far higher. Over 8 eV ε₁ often grazes zero, so the plasmon can be many eV wide, and another zero could have counted. Its energy hasn't been tested against measurement."], "values": {"unscreened_plasma_energy_of_free_electrons_eV": 3.19, "least_unscreened_plasma_energy_over_polarisations_eV": 3.0, "polarisation_of_plasmon_and_onset": "along c", "lowest_plasmon_eV": 14.58, "interband_onset_eV": null, "reflectance_percent": {"450 nm": 58, "550 nm": 59, "633 nm": 60, "650 nm": 60}, "permittivity_at_633_nm": {"ε1": 12, "ε2": 39}, "interband_ε2": {"0.5 eV": 10, "0.75 eV": 10, "1 eV": 13, "1.25 eV": 19, "1.5 eV": 27, "2 eV": 38, "3 eV": 20, "5 eV": 7.5}, "colour_CIELAB": {"L*": 81, "a*": 1, "b*": 1, "C*": 1}, "sunlight_absorbed_by_an_opaque_piece_percent": 45, "daylight_through_a_10_nm_film_percent": 13, "width_of_hyperbolic_range_eV": 0.0, "absorption_of_a_small_sphere_in_water_um2_per_um3": {"400 to 700 nm": 9.3, "700 to 1350 nm": 2.4}, "mean_interband_ε2_from_800_to_2500_nm": 16}, "structure": {"cell": {"a": 8.127, "c": 3.931}, "sites": [["Sr", "1a", 0, 0, 0], ["Ir", "2c", "1/3", "2/3", 0], ["Ga", "3f", 0.5, 0, 0], ["Ga", "6m", 0.2033, 0.4066, 0.5]], "relaxed_in": "r²SCAN", "starting_structure": "a calculated one from the Alexandria database"}, "ground_state": {"method": "r²SCAN", "program": "dft", "energy_above_hull_meV_per_atom": 35, "magnetic_order": "none"}, "notes_on_the_results": {"notes": ["The free electrons' plasma energy is 3.19 eV (3.0 across c and 3.5 along c). The plasmon is given for light polarised along c, where the crystal conducts best. That polarisation's ε₁ first rises through zero at 0.67 eV, but with an ε₂ of 7.4 that is too damped to count as a plasmon. The lowest zero that is sharp, or has little loss, is the plasmon at 14.58 eV.", "Up to 8 eV, the mean ε₂ of the transitions between bands has a local peak of 39 at 2.0 eV. For light polarised along c, the ε₂ of the transitions between bands is already over 1 at 0.3 eV, the lowest energy that is looked at, so no onset is given. A clear window, in which it stays under 1 just above the plasmon, is looked for only where the plasmon lies under 5 eV.", "At 633 nm, depending on the polarisation, it reflects 62% across c and 56% along c, a contrast of 6 points.", "The absorption of a small sphere of it in water has no strong, clear peak between 0.5 and 5 eV, but rises to 70 μm² per μm³ by 5 eV. The sphere's plasmon needs ε₁ near −3.5 and a small ε₂.", "From 2.23 eV to 3.51 eV, ε₁ is negative for one polarisation and positive for another, and that is the widest of several such stretches. But to count as hyperbolic it has to be larger in size than ε₂ in both, and no such range is 0.05 eV wide. Within that stretch it comes nearest at 2.68 eV, where ε is −7.6 + 25i across c and 6.7 + 20i along c."]}, "run_times": {"this_property": ["r²SCAN single point with independent-particle optics (12 atoms, 297 k-points, 162 bands, k·p interpolation between the k-points): 1.9 min on 4 vCPUs (AMD EPYC)."]}}